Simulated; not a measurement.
{"formula": "Rh2CrGa", "space_group": "P4/mmm", "property": "magnetocrystalline anisotropy and orbital moments", "method": {"name": "r²SCAN with spin–orbit coupling, in the projected form, by second variation, summed by tetrahedra", "program": "dft", "known_error": "On 20 ferromagnetic metals in our tests, given their measured structures and orders, it had the measured easy direction for 16 and the anisotropy constant within a factor of two for 10, but another order can reverse its sign. r²SCAN has no unique form for spins that can tilt. On 60 random magnets with small cells, in the DFT code but with smearing, older PAW data and coarser k-meshes, the spin–orbit part in its multicollinear form, which we trust less, differed from the projected form's by a median of 21%, and had the other sign for 6. In the projected form, second variation came within 10% of self-consistent runs for 56 of the 58 of those that had both."}, "notes": ["The anisotropy is for 0 K, and includes the dipolar energy. We haven't tested the orbital moments against measurements.", "The remaining notes are on the crystal's structure and ground state.", "r²SCAN puts the magnetic metals Cr, Fe and Co too low in energy beside many of their compounds, so one that has been made can seem unstable, most of all where that element is among its competing phases.", "r²SCAN can give a metal moments that are too large, or that the real one lacks, and can choose the wrong order."], "structure": {"cell": {"a": 4.219, "c": 3.071}, "sites": [["Rh", "2e", 0, 0.5, 0.5], ["Cr", "1a", 0, 0, 0], ["Ga", "1c", 0.5, 0.5, 0]], "relaxed_in": "r²SCAN", "starting_structure": "a calculated one from the Open Quantum Materials Database"}, "values": {"anisotropy_constant_MJ_per_m3": -0.94, "anisotropy_energy_meV_per_magnetic_atom": -0.32, "easy_plane_at_right_angles_to": "c", "direction_is_clear_of_the_k_point_error": true, "orbital_moments_μB": {"spins along c": {"Cr": 0.005}, "spins along a": {"Cr": 0.006}}}, "ground_state": {"method": "r²SCAN", "program": "dft", "energy_above_hull_meV_per_atom": 9, "magnetic_order": "antiferromagnetic"}, "notes_on_the_results": {"notes": ["In the calculated order, spins are opposed in all of the Cr–Cr pairs at 3.07 Å and in all at 4.22 Å. The real crystal's pattern can be another.", "Spin–orbit coupling is added to the collinear state by second variation. In r²SCAN the spin moments within atomic spheres are Cr ±3.10 μB.", "The spins lie in the plane at right angles to c. Along c they cost 0.320 meV per magnetic atom more, so K = −0.94 MJ/m³, to within about 0.03 from the k-points and how they are summed.", "In meV per magnetic atom, the energy along a less that along c is made of −0.267 from spin–orbit coupling in second variation with smearing, −0.014 from removing the smearing and −0.039 from the dipolar fields between the atoms (without a sample's shape). Half the change in each element's spin–orbit energy is Rh −0.229, Cr −0.049, Ga +0.006. That splits what two elements cause together equally between them, and would add up to the first part if second order were exact.", "Orbital moments are means over a site's atoms, projected on orthogonalised (Löwdin) atomic orbitals, in second variation, and positive where parallel to the atom's spin.", "The dipolar part is summed over the spin density of the run without spin–orbit coupling. It leaves out each atom's field on itself, taking an atom to be all the points that lie nearest to it. With touching spheres as the atoms, it would be −0.040 meV per magnetic atom, in place of −0.039.", "In its projected form, r²SCAN sees the spin density only along the direction that is being tested, so a tilt of the spins away from that direction has no exchange field.", "The finest k-mesh has 2,744 points. The directions' energies are summed on it by tetrahedra, which have no smearing but converge more slowly with the k-mesh. The density, the spin and orbital moments and the elements' shares have a Gaussian smearing of 0.1 eV. The PAW data and the cutoff, of 528 eV, are the defaults of the DFT code.", "The remaining notes are on the crystal's structure and ground state.", "The crystal lies 9 meV per atom above another structure of this formula, one from the Materials Project in space group Fm-3m."]}, "run_times": {"this_property": ["r²SCAN single point (8 atoms, 7×7×7 k-mesh, spin-polarised): 11 s on 4 vCPUs (Intel Xeon).", "NumPy and SciPy, dipolar sum over the spin density: 2 s on 4 vCPUs (Intel Xeon).", "r²SCAN single point with force-theorem magnetic anisotropy, continued from the converged state (8 atoms, 7×7×7 k-mesh, 14×14×14 k-mesh for the non-self-consistent bands, spin-polarised): 2.1 min on 4 vCPUs (Intel Xeon).", "Together these used 9.5 vCPU-minutes."]}}